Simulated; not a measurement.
{"formula": "YCo6Ge6", "space_group": "Immm", "property": "Bader charges", "method": {"name": "r²SCAN, with Bader's analysis of the density", "program": "our DFT code", "known_error": "In our tests on over 100 crystals, our DFT code's and VASP's mean charges of an element differed by 0.01 e in the median, and by about 0.3 e at most, in perchlorates, where our DFT code's match a calculation with all the electrons."}, "notes": ["Sites are numbered by element in the order of the structure's list, and are given only where an element's atoms differ by 0.05 e or more.", "A Bader charge is not an oxidation state: in a salt it's usually smaller, and in an alloy it also counts how the atoms share the space.", "Our own script averages the atoms' charges, and gives any maximum of the density on a bond between two like atoms of a non-metal or metalloid to those atoms.", "Electrons between the atoms, as in an electride, count as an atom's unless the density has a maximum there.", "The remaining notes are on the crystal's structure and ground state.", "r²SCAN puts the magnetic metals Cr, Fe and Co too low in energy beside many of their compounds, so one that has been made can seem unstable, most of all where that element is among its competing phases.", "r²SCAN can give a metal moments that are too large, or that the real one lacks, and can choose the wrong order."], "structure": {"cell": {"a": 5.083, "b": 7.8, "c": 8.752}, "sites": [["Y", "2a", 0, 0, 0], ["Co", "4h", 0, 0.247, 0.5], ["Co", "8k", 0.25, 0.25, 0.25], ["Ge", "4g", 0, 0.3456, 0], ["Ge", "4i", 0, 0, 0.3365], ["Ge", "4j", 0.5, 0, 0.1696]], "relaxed_in": "r²SCAN", "starting_structure": "a calculated one from the Alexandria database"}, "values": {"mean_charges_e": {"Y": 1.65, "Co": -0.14, "Ge": -0.13}, "charges_of_unlike_sites_e": {"Ge1": -0.14, "Ge2": -0.03, "Ge3": -0.24}, "mean_basin_volumes_Å3": {"Y": 13.3, "Co": 11.6, "Ge": 15.1}}, "ground_state": {"method": "r²SCAN", "program": "our DFT code", "energy_above_hull_meV_per_atom": 78, "magnetic_order": "antiferromagnetic"}, "run_times": {"this_property": ["Our DFT code, r²SCAN single point with Bader charges (26 atoms, 288 k-points, spin-polarised): 2.3 min on 16 vCPUs (Intel Xeon)."]}}